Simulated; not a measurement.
{"formula": "Co2Rh4GaAl", "space_group": "P4/mmm", "property": "orbital make-up of the electronic states", "method": {"name": "r²SCAN, with Löwdin's projections of the states", "program": "our DFT code", "known_error": "In our tests on 61 crystals, our DFT code and VASP agreed within 0.05 eV on a centre and 1 point on a share nine times in ten, but another choice of orbitals often changes a share by 10 to 60% of itself, and typically moves a centre by 0.1 eV, or by 0.3 for an early metal's d and 0.7 for a metal's p."}, "notes": ["Our DFT code projects the states on free atoms' orbitals, made orthogonal by Löwdin's method, and our own script averages over energy, so counts and shares are approximate.", "A shell's centre is the mean energy of the middle 80% of its filled states, over all its element's atoms, and its marks are the means around their 10% and 90% points. Its count includes its share of the bonds, so a formally empty shell has one too.", "Energies are from the Fermi level, and states are counted down to −12 eV, or −17 for Ga 4s, Ga 4p and Al 3p. A shell may have gaps between its marks, so its centre is a mean and needn't be a level. Weight in a distant band can pull a mark far out, and the centre too.", "Densities of states are of both spins, and are converged to about 5%, except beside narrow peaks and in dips. Those at the Fermi level are averaged over about 0.1 eV, so beside a steep edge they take in its tail.", "The rest of the states lies in shells that aren't named, such as most elements' outer s, or in no orbital, as between the atoms. Most metals' empty p shells aren't projected on, so their neighbours' counts and shares take in part of that weight.", "The remaining notes are on the crystal's structure and ground state.", "r²SCAN puts the magnetic metals Cr, Fe and Co too low in energy beside many of their compounds, so one that has been made can seem unstable, most of all where that element is among its competing phases.", "r²SCAN can give a metal moments that are too large, or that the real one lacks, and can choose the wrong order."], "values": {"filled_shells": {"Co 3d": {"electrons_per_atom": 7.5, "centre_eV": -2.65, "lower_mark_eV": -4.8, "upper_mark_eV": -0.4}, "Rh 4d": {"electrons_per_atom": 8.4, "centre_eV": -2.81, "lower_mark_eV": -5.1, "upper_mark_eV": -1.0}, "Ga 4s": {"electrons_per_atom": 1.2, "centre_eV": -7.27, "lower_mark_eV": -9.0, "upper_mark_eV": -2.0}, "Ga 4p": {"electrons_per_atom": 2.3, "centre_eV": -3.94, "lower_mark_eV": -6.2, "upper_mark_eV": -1.1}, "Al 3p": {"electrons_per_atom": 2.2, "centre_eV": -3.99, "lower_mark_eV": -6.2, "upper_mark_eV": -1.2}}, "states_at_the_fermi_level_per_eV_per_atom": 0.31, "mean_states_per_eV_per_atom_in_ranges_from_the_fermi_level": {"−1.5 to 0 eV": 1.07, "−0.3 to 0 eV": 0.74, "0 to 0.3 eV": 0.31, "0 to 1.5 eV": 0.61}, "shares_at_the_fermi_level_percent": {"Co 3d": 54, "Rh 4d": 31, "Ga 4p": 4, "Al 3p": 3, "Ga 4s": 1, "the rest": 6}, "states_at_the_fermi_level_per_eV_per_atom_of_its_element": {"Co 3d": 0.67, "Rh 4d": 0.2, "Ga 4s": 0.022, "Ga 4p": 0.093, "Al 3p": 0.084}}, "structure": {"cell": {"a": 4.212, "c": 5.904}, "sites": [["Co", "1a", 0, 0, 0], ["Co", "1d", 0.5, 0.5, 0.5], ["Rh", "4i", 0, 0.5, 0.2475], ["Ga", "1b", 0, 0, 0.5], ["Al", "1c", 0.5, 0.5, 0]], "relaxed_in": "r²SCAN", "starting_structure": "a calculated one from the Open Quantum Materials Database"}, "ground_state": {"method": "r²SCAN", "program": "our DFT code", "energy_above_hull_meV_per_atom": 20, "magnetic_order": "ferromagnetic"}, "notes_on_the_results": {"notes": ["Within 1.5 eV of the Fermi level the density of states, per eV and atom and averaged over about 0.1 eV, is highest (1.60) at −1.40 eV. Within 1.5 eV of the Fermi level it is lowest (0.27) at +0.05 eV."]}, "run_times": {"this_property": ["Our DFT code, r²SCAN single point with density of states, 2 runs (8 atoms, 2,816-point k-mesh for the density of states, spin-polarised): 39 s (486 k-points) and 53 s (1,521 k-points) on 16 vCPUs (AMD EPYC)."]}}